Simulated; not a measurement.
{"formula": "NaAg(NO3)2", "space_group": "C2/c", "property": "effective masses", "method": {"name": "r²SCAN without spin–orbit coupling or phonons, as the bare bands' conductivity masses, averaged over each edge's carriers at 300 K", "program": "The DFT code and BoltzTraP2 26.3.1", "known_error": "We have no test on bands as narrow as its holes', whose masses depend strongly on the functional, and whose real carriers often hop as small polarons, while in our tests the electrons' masses of 12 semiconductors were 8% off HSE06's."}, "notes": ["A carrier's mass is the harmonic mean over directions.", "The distance to the next band is the least at one k-point, among the states within 0.1 eV of the edge.", "Values are capped at 50 mₑ. A heavier mass is only rough, and the interpolation's noise can make it far too light.", "Coordinates of k are in the reciprocal axes of the conventional cell.", "The remaining notes are on the crystal's structure and ground state.", "r²SCAN puts Cu's and Ag's filled d levels too high, so such a compound's gap is typically 0.8 to 1.5 eV too narrow, and can close."], "structure": {"cell": {"a": 8.449, "b": 10.009, "c": 6.179, "beta": 103.99}, "sites": [["Na", "4e", 0, 0.1359, 0.25], ["Ag", "4e", 0, 0.6148, 0.25], ["N", "8f", 0.2448, 0.1137, 0.7481], ["O", "8f", 0.1275, 0.1744, 0.6266], ["O", "8f", 0.1359, 0.3233, 0.1387], ["O", "8f", 0.2428, 0.0122, 0.2564]], "relaxed_in": "r²SCAN", "starting_structure": "a calculated one from the Alexandria database"}, "values": {"electron_mass_mₑ": 1.8, "electron_masses_by_direction_mₑ": {"at 6° from [101]": 1.2, "along b": 1.6, "at 21° from c": 5.6}, "electron_density_of_states_mass_mₑ": 2.2, "effective_density_of_conduction_states_at_300_K_per_cm3": 8.1e+19, "conduction_bottom_at": "zone-boundary point k = (0, 1, 0)", "distance_to_the_next_conduction_band_eV": 0.65, "hole_mass_mₑ": 9.7, "hole_masses_by_direction_mₑ": {"along b": 6.1, "along a": 7.5, "normal to the ab plane": "over 50"}, "hole_density_of_states_mass_mₑ": 19, "effective_density_of_valence_states_at_300_K_per_cm3": 2.1e+21, "valence_top_at": "near k = (0.86, 0, −0.18)", "distance_to_the_next_valence_band_eV": 0.0}, "ground_state": {"method": "r²SCAN", "program": "dft", "energy_above_hull_meV_per_atom": 10, "magnetic_order": "none"}, "notes_on_the_results": {"notes": ["The valence band comes within 0.02 eV of its top at the zone-boundary point k = (0, 1, 0) too.", "Holes, whose edge lies at a point near k = (0.86, 0, −0.18): 6.12 mₑ along b, 7.47 along a and 87 normal to the ab plane, with a harmonic mean of 9.72. Their band comes within 0.02 eV of that edge at the zone-boundary point k = (0, 1, 0), where the gap counts as direct. Their density-of-states mass, with all bands and valleys, is 19.0 mₑ. At the edge's own wavevector, the next band lies 0.09 eV lower. Among the states within 0.1 eV of the edge, that vertical distance falls to zero."]}, "run_times": {"this_property": ["r²SCAN single point with band energies, 5 runs (20 atoms, 40 k-points): from 11 s (bands at 80 k-points) to 87 s (bands at 320 k-points) on 16 vCPUs, summing to 2.6 min.", "r²SCAN single point with band energies (20 atoms, 40 k-points, bands at 1 k-point): 14 s on 4 vCPUs (Intel Xeon).", "BoltzTraP2, band interpolation and Boltzmann transport (20 atoms, 6 bands, 405 irreducible k-points): 7 s on 4 vCPUs (AMD EPYC).", "Together these used 42 vCPU-minutes."]}}